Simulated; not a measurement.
{"formula": "Mn5Ge3", "space_group": "P6_3/mcm", "property": "surface energy and work function", "of": {"face": "(0 0 0 1)", "termination": "half a plane of Mn, with Mn3Ge3 at 1.25 Å beneath it as cut"}, "method": {"name": "r²SCAN on a slab", "program": "dft", "known_error": "In our r²SCAN tests on four faces of Fe and Ni, work functions were 0.25 to 1.0 eV too low, and Fe's mean surface energy matched measurement; other magnets' are untested."}, "notes": ["The slab was started in the crystal's magnetic order, and no other was tried at the face.", "The surface stress is rough: in our test on one face of a metal, it went from 0.8 to 1.9 N/m with the mesh and the thickness.", "The moments are sizes, for each element's outermost atoms, however deep those lie. Each is within a sphere whose radius is about 0.4 of its atom's shortest bond, so a change in that bond at the face changes the value by that alone.", "The cut leaves half of one plane on each side, and a face that ends in a whole plane can have very different values.", "The cut breaks 31.3 Mn–Mn (2.50 to 3.05 Å) and 26.8 Mn–Ge (2.54 to 2.73 Å) bonds per nm², for the two new faces together.", "The slab is bare and stoichiometric. A learned potential (PET-OMat) chose its cut and starting positions, from which r²SCAN relaxed it. A reconstruction may have been missed, and no other thickness was tried.", "The remaining notes are on the crystal's structure and ground state.", "r²SCAN can give a metal moments that are too large, or that the real one lacks, and can choose the wrong order.", "r²SCAN's large moments on Mn made several metals' volumes over 5% too large in our tests."], "values": {"surface_energy_J_per_m2": 1.11, "work_function_eV": 3.99, "tensile_surface_stress_averaged_over_directions_N_per_m": 0.4, "outer_atoms_move_out_from_slab_middle_A": {"Mn": 0.2}, "moment_within_spheres_of_topmost_atoms_μB": {"Mn": 4.06}, "their_moment_within_spheres_in_the_crystal_μB": {"Mn": 2.75}}, "structure": {"cell": {"a": 7.19, "c": 5.002}, "sites": [["Mn", "4d", "1/3", "2/3", 0], ["Mn", "6g", 0.2413, 0, 0.25], ["Ge", "6g", 0.6052, 0, 0.25]], "relaxed_in": "r²SCAN", "starting_structure": "a calculated one from the Materials Project", "slab": {"atoms": 48, "thickness_A": 15.0, "surface_cell": {"a": 7.19, "b": 7.19, "gamma": 120.0}}}, "ground_state": {"method": "r²SCAN", "program": "dft", "energy_above_hull_meV_per_atom": 0, "magnetic_order": "ferromagnetic"}, "notes_on_the_results": {"notes": ["Another cut of this face gives 1.2 J/m², as the mean of its two sides."]}, "run_times": {"this_property": ["The learned potential PET-OMat, first guess at the structure, which DFT may not use (16 atoms): 7 s on 4 vCPUs (Intel Xeon).", "The learned potential PET-OMat, screening and relaxations of candidate slabs, 3 runs (at most 96 atoms): from 62 s (1 face) to 2.3 min (11 faces) on 16 vCPUs, summing to 4.5 min.", "r²SCAN relaxation in a fixed cell, 4 runs (spin-polarised, cell with vacuum): from 99 s (32 atoms, 48 k-points, 5 steps) to 5.3 min (80 atoms, 18 k-points, 5 steps) on 16 vCPUs, summing to 12 min.", "r²SCAN single point, 7 runs (spin-polarised): from 24 s (16 atoms, 832 k-points) to 5.5 min (16 atoms, 1,120 k-points) on 16 vCPUs (AMD EPYC), summing to 17 min.", "Together these used 9.0 vCPU-hours.", "These runs were for 4 cuts of its faces together."]}}